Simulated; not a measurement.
{"formula": "Mn2(HPO3)F2", "space_group": "Pnma", "property": "effective masses", "method": {"name": "r²SCAN+U without spin–orbit coupling or phonons, as the bare bands' conductivity masses, averaged over each edge's carriers at 300 K", "program": "The DFT code and BoltzTraP2 26.3.1"}, "notes": ["A carrier's mass is the harmonic mean over directions.", "The distance to the next band is the least at one k-point, among the states within 0.1 eV of the edge.", "The moments are held in their order, which a real crystal may have lost at 300 K. Another order, even of nearly the same energy, can halve or double a heavy mass.", "These masses can depend strongly on the U, and with the same U two codes differed by a quarter in one of our tests. Real carriers in such a crystal may hop as small polarons, which are left out.", "Coordinates of k are in the reciprocal axes of the conventional cell.", "The remaining notes are on the crystal's structure and ground state.", "In our tests on oxides of divalent Mn or Ni, the gap in r²SCAN with a U was mostly too narrow, by up to 1.8 eV.", "r²SCAN+U can choose the wrong magnetic order, or give one to a crystal that really has none."], "caution": "Some of these results are doubtful; see the notes after them.", "values": {"electron_mass_mₑ": 1.4, "electron_masses_by_direction_mₑ": {"along a": 1.0, "along b": 1.1, "along c": 3.2}, "electron_density_of_states_mass_mₑ": 1.5, "effective_density_of_conduction_states_at_300_K_per_cm3": 4.6e+19, "conduction_bottom_at": "Γ", "distance_to_the_next_conduction_band_of_its_spin_eV": 0.24, "hole_mass_mₑ": 21, "hole_masses_by_direction_mₑ": {"along c": 14, "along b": 25, "along a": 34}, "hole_density_of_states_mass_mₑ": 21, "effective_density_of_valence_states_at_300_K_per_cm3": 2.4e+21, "valence_top_at": "zone-boundary point k = (0.5, 0.5, 0)", "distance_to_the_next_valence_band_of_its_spin_eV": 0.0}, "structure": {"cell": {"a": 7.586, "b": 10.234, "c": 5.53}, "sites": [["Mn", "8d", 0.0978, 0.0616, 0.2508], ["H", "4c", 0.2632, 0.25, 0.6865], ["P", "4c", 0.3356, 0.25, 0.9179], ["O", "4c", 0.1819, 0.25, 0.1012], ["O", "8d", 0.0518, 0.6265, 0.4419], ["F", "8d", 0.1547, 0.5453, 0.9277]], "relaxed_in": "r²SCAN+U (U = 1.7 eV on Mn)", "starting_structure": "a measured one from the Crystallography Open Database"}, "ground_state": {"method": "r²SCAN+U", "program": "dft", "energy_above_hull_meV_per_atom": 0, "magnetic_order": "antiferromagnetic"}, "notes_on_the_results": {"notes": ["Two bands of one spin meet at the valence top."], "on_the_method": {"known_error": "We have no test on magnets or on bands as narrow as its holes', whose masses depend strongly on the functional and the U, and whose real carriers often hop as small polarons."}}, "run_times": {"this_property": ["r²SCAN+U single point with band energies, 6 runs (36 atoms, 96 k-points, spin-polarised): from 26 s (bands at 1 k-point) to 4.8 min (bands at 320 k-points) on 16 vCPUs, summing to 12 min.", "BoltzTraP2, band interpolation and Boltzmann transport (36 atoms, 18 bands, 542 irreducible k-points): 6 s on 4 vCPUs (Intel Xeon).", "Together these used 3.2 vCPU-hours."]}}